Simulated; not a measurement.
{"title": "Sb in place of P, by its depth in InP(110)", "sort": "surface segregation", "process": "epitaxy on InP from the vapour, or its doping, pretreatment or contamination", "equation": "Sb (deep) + P (shallow) → Sb (shallow) + P (deep)", "surface": "InP(110): unreconstructed, and the face of cleavage rather than the usual one of growth. It is clean.", "series": [{"series": "surface segregation, as the face changes (dopant: Sb; its sublattice: anion sites; crystal: InP; cover: none)", "what_changes": "the face", "here": "(110)"}, {"series": "surface segregation, as the dopant changes (its sublattice: anion sites; crystal: InP; face: (110); cover: none)", "what_changes": "the dopant", "here": "Sb"}, {"series": "surface segregation, as the crystal changes (dopant: Sb; its sublattice: anion sites; face: (110); cover: none)", "what_changes": "the crystal", "here": "InP"}], "method": {"slab": "The slab has 9 atomic layers, and was built at the bulk's r²SCAN+rVV10 lattice constants. Its lowest layer is held, as is the underside's ending of H. The top's reconstruction and cover were chosen, and weren't tested against others. The dopant was relaxed from the lattice's sites. No other form, such as an interstitial, was searched for. For this record DFT relaxed all but the 24 held atoms of the slab's 120 (In₅₄SbP₅₃H₁₂), in a periodic cell of 12.49 by 11.77 Å at 90° (1.47 nm²) that is 30 Å high.", "dft": "Plane-wave PAW DFT in our DFT code, with a cutoff of 510 eV (around which the plane waves fade out), a 2×2 mesh of k-points shifted from Γ by 0.5 and 0.5 of a step, Gaussian smearing of 0.02 eV and a dipole correction. Structures were converged on r²SCAN+rVV10's own forces, to 0.03 eV/Å unless a doubt says otherwise, by our optimiser, in which a learned potential only chooses the next point. Each energy is then a single point with a search for lower electronic states, magnetic ones included. The values in HSE06-D3(BJ), rev-vdW-DF2, RPBE and ωB97M-V are such single points on r²SCAN+rVV10's structures, and not those methods' own minima or saddles. RPBE has no dispersion term, so can put a state that dispersion binds, as it does a large adsorbed molecule, far too high.", "search": "Each slab was relaxed by DFT from the built lattice, with no search for rebuilt forms, so a lower form may exist."}, "known_errors": ["This sort of step missed our check against measurements. Against 6 measured segregation enthalpies on Si(001) and Ge(001), r²SCAN+rVV10 was off by 0.29 eV on average (53% of their mean size), and too low in 4. On the same structures the error was 0.30 eV (53%) in HSE06-D3(BJ), 0.26 eV (47%) in rev-vdW-DF2, 0.28 eV (51%) in RPBE. Of 9 differences over 0.3 eV between those cases, r²SCAN+rVV10 had the right sign in 8, and was off by 0.39 eV (72%) on average. The references are all one laboratory's, from growth that may not have reached equilibrium, and no compound was checked.", "On our structures, mostly of non-metals, VASP's single points repeated 133 of r²SCAN+rVV10's barriers to 0.008 eV on average (1% of their mean size), and 159 reaction energies to 0.012 eV (1%). A finer k-mesh moved such values by under 0.01 eV on average (under 1%), and by 0.17 eV at most.", "Segregation energies can depend more on the k-mesh than that average, where the dopant gives a carrier. A dopant can also give its carrier to the surface's own states, and its energy then needn't have levelled off by the deep reference's layer.", "Energies are electronic ones, extrapolated to no smearing, with no zero-point, thermal or entropy terms and no spin–orbit coupling. They hold for this slab and coverage, and the slab's size wasn't varied for this case."], "values": [{"quantity": "segregation energy to the top atomic layer", "definition": "The neutral slab's energy with the Sb atom there, less that with it in the sixth atomic layer, so it's negative where the shallower site is favoured. There is one Sb atom to 147 Å² of the face, so neither state is the dilute bulk's.", "eV": {"r²SCAN+rVV10": -0.68, "HSE06-D3(BJ)": -0.6, "rev-vdW-DF2": -0.7, "RPBE": -0.73, "ωB97M-V": -0.62}, "agreement": "The slab's 4 methods with dispersion agree on the sign, and span 0.10 eV, or 15% of r²SCAN+rVV10's value. RPBE, without dispersion, has the same sign as r²SCAN+rVV10."}, {"quantity": "segregation energy to the second atomic layer", "definition": "As for the value before, at this site.", "eV": {"r²SCAN+rVV10": -0.09, "HSE06-D3(BJ)": -0.06, "rev-vdW-DF2": -0.11, "RPBE": -0.1, "ωB97M-V": -0.07}, "agreement": "The slab's 4 methods with dispersion agree on the sign, and span 0.05 eV. RPBE, without dispersion, has the same sign as r²SCAN+rVV10."}, {"quantity": "segregation energy to the third atomic layer", "definition": "As for the value before, at this site.", "eV": {"r²SCAN+rVV10": -0.12, "HSE06-D3(BJ)": -0.12, "rev-vdW-DF2": -0.12, "RPBE": -0.13, "ωB97M-V": -0.13}, "agreement": "The slab's 4 methods with dispersion agree on the sign, and span 0.01 eV, or 8% of r²SCAN+rVV10's value. RPBE, without dispersion, has the same sign as r²SCAN+rVV10."}, {"quantity": "segregation energy to the fourth atomic layer", "definition": "As for the value before, at this site.", "eV": {"r²SCAN+rVV10": -0.02, "HSE06-D3(BJ)": -0.02, "rev-vdW-DF2": -0.02, "RPBE": -0.01, "ωB97M-V": -0.02}, "agreement": "The slab's 4 methods with dispersion agree on the sign, and span 0.00 eV."}], "states": {"about": "All of these are r²SCAN+rVV10's, unless a key names another method. An atom's number is its place in the cell, and a bonded neighbour is any atom within about 1.3 times the sum of the covalent radii, which at a saddle can be a mere contact. A slab's gap and edges are those of the whole thin slab at its k-points, surface states and underside included, so they aren't the material's own. Those points omit Γ, so they can overstate even the slab's gap, and serve only to compare states. The dipole is the whole cell's, and is positive where its positive end is on top.", "each": [{"state": "Sb in the top atomic layer", "formula": "In₅₄SbP₅₃H₁₂", "forms_relaxed_by_dft": 1, "bonded_neighbours_Å": {"Sb4": "In7 2.77, In8 2.77, In16 2.85"}, "bader_charges_e": {"Sb4": -0.39}, "gap_eV": {"r²SCAN+rVV10": 1.87, "HSE06-D3(BJ)": 2.27}, "band_edges_from_the_vacuum_eV": {"r²SCAN+rVV10": {"highest_filled": -5.52, "lowest_empty": -3.66}, "HSE06-D3(BJ)": {"highest_filled": -5.71, "lowest_empty": -3.45}}, "dipole_e_Å": -0.01, "positions_Å": "Sb4 2.08 4.07 24.70; In7 -0.09 5.46 23.70; In8 4.26 5.46 23.70; In16 2.08 2.86 22.11"}, {"state": "Sb in the second atomic layer", "formula": "In₅₄SbP₅₃H₁₂", "forms_relaxed_by_dft": 1, "bonded_neighbours_Å": {"Sb20": "In8 2.75, In22 2.76, In23 2.76, In32 2.78"}, "bader_charges_e": {"Sb20": -0.57}, "gap_eV": {"r²SCAN+rVV10": 1.81, "HSE06-D3(BJ)": 2.21}, "band_edges_from_the_vacuum_eV": {"r²SCAN+rVV10": {"highest_filled": -5.49, "lowest_empty": -3.68}, "HSE06-D3(BJ)": {"highest_filled": -5.68, "lowest_empty": -3.47}}, "dipole_e_Å": -0.01, "positions_Å": "In8 4.16 5.13 23.90; Sb20 4.16 7.25 22.15; In22 1.94 8.89 22.15; In23 6.38 8.89 22.15; In32 4.16 5.71 19.83"}, {"state": "Sb in the third atomic layer", "formula": "In₅₄SbP₅₃H₁₂", "forms_relaxed_by_dft": 1, "bonded_neighbours_Å": {"Sb28": "In40 2.75, In31 2.76, In32 2.76, In16 2.80"}, "bader_charges_e": {"Sb28": -0.61}, "gap_eV": {"r²SCAN+rVV10": 1.82, "HSE06-D3(BJ)": 2.21}, "band_edges_from_the_vacuum_eV": {"r²SCAN+rVV10": {"highest_filled": -5.51, "lowest_empty": -3.69}, "HSE06-D3(BJ)": {"highest_filled": -5.7, "lowest_empty": -3.49}}, "dipole_e_Å": -0.05, "positions_Å": "In16 2.08 2.75 22.37; Sb28 2.08 4.27 20.02; In31 -0.13 5.90 19.90; In32 4.30 5.90 19.90; In40 2.08 2.75 17.72"}, {"state": "Sb in the fourth atomic layer", "formula": "In₅₄SbP₅₃H₁₂", "forms_relaxed_by_dft": 1, "bonded_neighbours_Å": {"Sb44": "In32 2.74, In46 2.74, In47 2.74, In56 2.75"}, "bader_charges_e": {"Sb44": -0.58}, "gap_eV": {"r²SCAN+rVV10": 1.82, "HSE06-D3(BJ)": 2.21}, "band_edges_from_the_vacuum_eV": {"r²SCAN+rVV10": {"highest_filled": -5.5, "lowest_empty": -3.68}, "HSE06-D3(BJ)": {"highest_filled": -5.69, "lowest_empty": -3.48}}, "dipole_e_Å": -0.04, "positions_Å": "In32 4.16 5.68 20.09; Sb44 4.16 7.26 17.85; In46 1.94 8.87 17.87; In47 6.39 8.87 17.87; In56 4.16 5.68 15.61"}, {"state": "Sb in the sixth atomic layer", "formula": "In₅₄SbP₅₃H₁₂", "forms_relaxed_by_dft": 1, "bonded_neighbours_Å": {"Sb68": "In80 2.74, In70 2.74, In71 2.74, In56 2.74"}, "bader_charges_e": {"Sb68": -0.59}, "gap_eV": {"r²SCAN+rVV10": 1.82, "HSE06-D3(BJ)": 2.22}, "band_edges_from_the_vacuum_eV": {"r²SCAN+rVV10": {"highest_filled": -5.51, "lowest_empty": -3.69}, "HSE06-D3(BJ)": {"highest_filled": -5.7, "lowest_empty": -3.48}}, "dipole_e_Å": -0.04, "positions_Å": "In56 4.16 5.67 15.96; Sb68 4.16 7.26 13.72; In70 1.94 8.86 13.68; In71 6.39 8.86 13.68; In80 4.16 5.68 11.49"}]}, "run_times": ["r²SCAN+rVV10 relaxation in our DFT code, with the learned potential PET-MAD choosing the steps, 5 runs (120 atoms): 115 to 224 s each on 16 vCPUs (AMD EPYC, Intel Xeon).", "r²SCAN+rVV10 single point in our DFT code, with a search for lower electronic states, 5 runs (120 atoms): 243 to 629 s each on 16 vCPUs (AMD EPYC, AMD EPYC 9755, Intel Xeon).", "rev-vdW-DF2 single point in our DFT code, with a search for lower electronic states, 5 runs (120 atoms): 104 to 233 s each on 16 vCPUs (AMD EPYC, Intel Xeon, Intel Xeon 6975P-C).", "RPBE single point in our DFT code, with a search for lower electronic states, 5 runs (120 atoms): 94 to 207 s each on 16 vCPUs (AMD EPYC, Intel Xeon).", "HSE06-D3(BJ) single point in our DFT code, with a search for lower electronic states, 4 runs (120 atoms): 1,325 to 3,708 s each on 16 vCPUs (AMD EPYC, Intel Xeon).", "a run of our DFT code that needed more memory, 6 runs (120 atoms): 623 to 4,432 s each on 16 vCPUs (AMD EPYC, Intel Xeon, Intel Xeon 6975P-C).", "ωB97M-V single point in our DFT code, with a search for lower electronic states, 3 runs (120 atoms): 95 to 97 s each on one H100.", "ωB97M-V single point in our DFT code, with a search for lower electronic states, 2 runs (120 atoms): 3,134 to 3,903 s each on 32 vCPUs (AMD EPYC, AMD EPYC 9755).", "HSE06-D3(BJ) single point in our DFT code, with a search for lower electronic states (120 atoms): 40 s on one H100."]}